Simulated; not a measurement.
{"formula": "Cd4Al6O12S", "space_group": "I-43m", "property": "relaxed structure and formation energy", "method": {"name": "r²SCAN", "program": "dft", "known_error": "On oxides and halides in our tests, it missed measured formation enthalpies by 0.07 eV per atom and volumes by 1% on average. Its competing phases and elements may have used any of our builds. Put on one zero, their energies agreed within 0.13 meV per atom in nine of ten, but about one magnetic run in fifty ended in another state."}, "notes": ["A learned potential took the relaxation's first steps, and DFT finished it. No distortion of lower symmetry was looked for, except any that an order of spins or orbitals brings, so the crystal may be unstable against one.", "The hull is built from a list of measured and predicted phases of these elements, in the same method. Most of those were relaxed by a learned potential and then loosely by DFT, which in a few left the potential's cell as it was.", "Our list of phases has no other structure of this formula, so none was compared.", "The gap in r²SCAN is typically 20 to 30% too narrow, by our tests."], "structure": {"cell": {"a": 8.843}, "sites": [["Cd", "8c", 0.1659, 0.1659, 0.1659], ["Al", "12d", 0.25, 0.5, 0], ["O", "24g", 0.1404, 0.1404, 0.4126], ["S", "2a", 0, 0, 0]], "relaxed_in": "r²SCAN", "before_relaxation": {"source": "a calculated one from the Materials Project", "space_group": "I-43m", "cell": {"a": 8.946}, "sites": [["Cd", "8c", 0.1658, 0.1658, 0.1658], ["Al", "12d", 0.25, 0.5, 0], ["O", "24g", 0.1402, 0.1402, 0.4133], ["S", "2a", 0, 0, 0]]}}, "values": {"formation_energy_eV_per_atom": -2.562, "energy_above_hull_meV_per_atom": 0, "cohesive_energy_eV_per_atom": 5.3, "band_gap_eV": 3.37, "gap_is_direct": false, "least_direct_gap_eV": 3.42, "density_g_per_cm3": 4.01, "volume_Å3_per_atom": 15.03, "magnetic_order": "none", "dimensions_of_bonding": 3, "is_polar": false, "nearest_neighbours_Å": {"Al–O": 1.75, "Cd–O": 2.2, "Cd–S": 2.54}, "neighbours": {"Cd": "3 O at 2.20 Å and 1 S at 2.54 Å [CdO₃S tetrahedron, angles 101 to 117°]", "Al": "4 O at 1.75 Å [AlO₄ tetrahedron]", "O": "2 Al at 1.75 Å (126° apart) and 1 Cd at 2.20 Å", "S": "4 Cd at 2.54 Å"}, "shortest_distances_of_other_pairs_Å": {"Al–Al": 3.13, "Cd–Al": 3.38}, "lowest_mixture_of_other_formulas": [{"formula": "Al2O3", "space_group": "R-3c", "share_of_atoms": 0.652, "formation_energy_eV_per_atom": -3.308, "structure_is_from": "the Materials Project"}, {"formula": "CdO", "space_group": "Fm-3m", "share_of_atoms": 0.261, "formation_energy_eV_per_atom": -1.257, "structure_is_from": "the Materials Project"}, {"formula": "CdS", "space_group": "P6_3mc", "share_of_atoms": 0.087, "formation_energy_eV_per_atom": -0.81, "structure_is_from": "the Materials Project"}], "energy_above_that_mixture_meV_per_atom": -7}, "notes_on_the_results": {"notes": ["Through its 3 O and 1 S, Cd shares corners with 3 Cd (Cd–S–Cd 109°) and 6 Al. Through its 4 O, Al shares corners with 4 Cd and 4 Al (Al–O–Al 126°).", "The formation energy is relative to hcp Cd, fcc Al, O₂ molecules and orthorhombic S₈.", "The relaxed crystal is itself among the listed phases, one from the Materials Project, and the Materials Project or the COD lists a sample in its space group.", "No moments survive from a start with parallel spins.", "The band gap is indirect, from H to Γ. The least direct gap lies at Γ."]}, "run_times": {"relaxation_and_ground_state": ["r²SCAN single point, 2 runs (23 atoms): 9 s (5×5×5 k-mesh) and 15 s (3×3×3 k-mesh, spin-polarised) on 4 vCPUs (AMD EPYC).", "r²SCAN relaxation (23 atoms, 3×3×3 k-mesh, 4 steps): 9 s on 4 vCPUs (AMD EPYC).", "r²SCAN single point with band energies, 2 runs (23 atoms, 3×3×3 k-mesh): 9 s (bands at 10 k-points) and 12 s (bands at 20 k-points) on 4 vCPUs (AMD EPYC).", "Together these used 3.6 vCPU-minutes."]}}